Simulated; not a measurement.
{"formula": "Sr2LaF7", "space_group": "P3m1", "property": "effective masses", "method": {"name": "r²SCAN without spin–orbit coupling or phonons, as the bare bands' conductivity masses, averaged over each edge's carriers at 300 K", "program": "The DFT code and BoltzTraP2 26.3.1"}, "notes": ["A carrier's mass is the harmonic mean over directions.", "The distance to the next band is the least at one k-point, among the states within 0.1 eV of the edge.", "Values are capped at 50 mₑ. A heavier mass is only rough, and the interpolation's noise can make it far too light.", "The remaining notes are on the crystal's structure and ground state.", "The gap of a halide in r²SCAN is typically 25 to 35% too narrow, by our tests."], "caution": "Some of these results are doubtful; see the notes after them.", "structure": {"cell": {"a": 4.104, "c": 10.17}, "sites": [["Sr", "1a", 0, 0, 0], ["Sr", "1b", "1/3", "2/3", 0.3318], ["La", "1c", "2/3", "1/3", 0.6493], ["F", "1a", 0, 0, 0.2393], ["F", "1a", 0, 0, 0.5213], ["F", "1a", 0, 0, 0.7627], ["F", "1b", "1/3", "2/3", 0.0791], ["F", "1b", "1/3", "2/3", 0.6272], ["F", "1c", "2/3", "1/3", 0.4062], ["F", "1c", "2/3", "1/3", 0.901]], "relaxed_in": "r²SCAN", "starting_structure": "a calculated one from the Alexandria database"}, "values": {"electron_mass_mₑ": "over 50", "electron_masses_by_direction_mₑ": {"in the ab plane": "over 50", "along c": "over 50"}, "electron_density_of_states_mass_mₑ": "over 50", "conduction_bottom_at": "K", "distance_to_the_next_conduction_band_eV": 0.0, "hole_mass_mₑ": 6.8, "hole_masses_by_direction_mₑ": {"in the ab plane": "over 50", "along c": 2.3}, "hole_density_of_states_mass_mₑ": 23, "effective_density_of_valence_states_at_300_K_per_cm3": 2.7e+21, "valence_top_at": "Γ", "distance_to_the_next_valence_band_eV": 0.18}, "ground_state": {"method": "r²SCAN", "program": "dft", "energy_above_hull_meV_per_atom": 46, "magnetic_order": "none"}, "notes_on_the_results": {"notes": ["Electrons, whose edge lies at K: 130 mₑ in the ab plane and 51000 along c, with a harmonic mean of 190. Their density-of-states mass, with all bands and valleys, is 63 mₑ. At the edge's own wavevector, the next band lies 0.01 eV higher. Among the states within 0.1 eV of the edge, that vertical distance falls to zero.", "Holes, whose edge lies at Γ: 140 mₑ in the ab plane and 2.34 along c, with a harmonic mean of 6.80. Their density-of-states mass, with all bands and valleys, is 22.6 mₑ. At the edge's own wavevector, the next band lies 0.35 eV lower. Among the states within 0.1 eV of the edge, that vertical distance falls to about 0.18 eV.", "HSE06 puts the conduction bottom at Γ, so the electrons' masses may differ from these."], "on_the_method": {"known_error": "We have no test on bands as narrow as its electrons' and holes', whose masses depend strongly on the functional, and whose real carriers often hop as small polarons."}}, "run_times": {"this_property": ["r²SCAN single point with band energies, 3 runs (10 atoms, 72 k-points): from 7 s (bands at 2 k-points) to 12 s (bands at 47 k-points) on 4 vCPUs (AMD EPYC), summing to 31 s.", "r²SCAN single point with band energies, 3 runs (10 atoms, 72 k-points): from 10 s (bands at 254 k-points) to 15 s (bands at 320 k-points) on 16 vCPUs (AMD EPYC), summing to 40 s.", "BoltzTraP2, band interpolation and Boltzmann transport (10 atoms, 10 bands, 311 irreducible k-points): 8 s on 4 vCPUs (AMD EPYC).", "Together these used 13 vCPU-minutes."]}}